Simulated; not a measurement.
{"formula": "ZrTi5Mn4", "space_group": "P4/mmm", "property": "electric field gradients and quadrupole couplings", "method": {"name": "r²SCAN", "program": "dft", "known_error": "In our tests on 74 crystals, none a known magnet or with a U, 83 quadrupole couplings lay typically 10% from the measured ones, but small ones can be far off, and in four salts with nearly degenerate d orbitals Fe's Mössbauer splittings were mostly 1.6 to 3 times too large."}, "notes": ["The gradients are for atoms at rest. Vzz is the tensor's principal value of largest size. A coupling is the size of eQVzz/h, for the isotope's tabulated quadrupole moment Q (Stone, IAEA, INDC(NDS)-0833, 2021). A site's number counts its element's sites in the structure's order.", "The gradients are those of the magnetic state, whose order, uneven filling of the orbitals or slight distortion can give a site a gradient or an asymmetry that the structure's symmetry forbids. Where it makes a site's atoms differ, the largest is given. An NQR line leaves out the hyperfine field of that order, which would split it.", "The remaining notes are on the crystal's structure and ground state.", "r²SCAN can give a metal moments that are too large, or that the real one lacks, and can choose the wrong order."], "caution": "Some of these results are doubtful; see the notes after them.", "structure": {"cell": {"a": 3.021, "c": 16.373}, "sites": [["Zr", "1a", 0, 0, 0], ["Ti", "1d", 0.5, 0.5, 0.5], ["Ti", "2h", 0.5, 0.5, 0.1369], ["Ti", "2h", 0.5, 0.5, 0.3115], ["Mn", "2g", 0, 0, 0.2215], ["Mn", "2g", 0, 0, 0.4078]], "relaxed_in": "r²SCAN", "starting_structure": "a calculated one from the Alexandria database"}, "values": {"sites": {"Zr": {"Vzz_1e21_V_per_m2": -6.94, "asymmetry": 0.0, "isotope": "91Zr", "quadrupole_coupling_size_MHz": 29.5, "highest_NQR_line_MHz": 8.86}, "Ti1": {"Vzz_1e21_V_per_m2": 0.57, "asymmetry": 0.0, "isotope": "49Ti", "quadrupole_coupling_size_MHz": 3.43, "highest_NQR_line_MHz": 0.736}, "Ti2": {"Vzz_1e21_V_per_m2": 1.0, "asymmetry": 0.0, "isotope": "49Ti", "quadrupole_coupling_size_MHz": 6.0, "highest_NQR_line_MHz": 1.29}, "Ti3": {"Vzz_1e21_V_per_m2": -0.46, "asymmetry": 0.0, "isotope": "49Ti", "quadrupole_coupling_size_MHz": 2.76, "highest_NQR_line_MHz": 0.592}, "Mn1": {"Vzz_1e21_V_per_m2": 1.96, "asymmetry": 0.0, "Vzz_axis": "along c", "isotope": "55Mn", "quadrupole_coupling_size_MHz": 15.6, "highest_NQR_line_MHz": 4.68}, "Mn2": {"Vzz_1e21_V_per_m2": -0.32, "asymmetry": 0.0, "Vzz_axis": "along c", "isotope": "55Mn", "quadrupole_coupling_size_MHz": 2.53, "highest_NQR_line_MHz": 0.76}}}, "ground_state": {"method": "r²SCAN", "program": "dft", "energy_above_hull_meV_per_atom": 30, "magnetic_order": "ferrimagnetic", "kind_of_order_is_decided_in_this_method": false}, "notes_on_the_results": {"notes": ["By Löwdin's projections, Mn1's d orbitals hold 6.03 electrons, and dxy + dx²−y² − (dxz + dyz)/2 − dz² is −0.01, with z along the axis of Vzz; Mn2's d orbitals hold 5.90 electrons, and dxy + dx²−y² − (dxz + dyz)/2 − dz² is −0.01, with z along the axis of Vzz. These counts move charge from anions to cations, so they compare only between sites with like neighbours, and to about 0.03 electron. A positive imbalance makes Vzz more positive, but uneven p orbitals, which aren't counted, often outweigh it.", "At Zr, Ti1, Ti2 and Ti3, a coarser mesh of k-points may change the gradient by up to a quarter, or by 0.04 × 10²¹ V/m² where it is small.", "The remaining notes are on the crystal's structure and ground state.", "The magnetic order is undecided, since the lowest states are too close to rank with confidence."]}, "run_times": {"this_property": ["r²SCAN single point with electric field gradients, 2 runs (10 atoms, spin-polarised): 61 s (1,350 k-points) and 1.9 min (2,646 k-points) on 16 vCPUs (AMD EPYC).", "r²SCAN single point (10 atoms, 576 k-points, spin-polarised): 1.9 min on 4 vCPUs (AMD EPYC).", "Together these used 53 vCPU-minutes."]}}